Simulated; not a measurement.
{"formula": "SrAg2PuF8", "space_group": "Pmmm", "property": "relaxed structure and formation energy", "method": {"name": "r²SCAN+U (U = 1 eV on Pu)", "program": "dft", "known_error": "On 18 oxides and halides of Np and Pu in our tests, each left out of the fit of its elements' energies, it missed measured formation enthalpies by 0.04 eV per atom on average, but, partly against estimated enthalpies, it put some halides 0.05 to 0.27 too low."}, "notes": ["A learned potential took the relaxation's first steps, and DFT finished it. No distortion of lower symmetry was looked for, except any that an order of spins or orbitals brings, so the crystal may be unstable against one.", "The values with spin–orbit coupling rest on a further run, with no atom moved and the spins started along c. All the others leave it out.", "The hull is built from a list of measured and predicted phases of these elements, in the same method. Most of those were relaxed by a learned potential and then loosely by DFT, which in a few left the potential's cell as it was.", "The energies of the metals with a U, and of O₂, F₂ and Cl₂, each have a shift that is fitted to measured formation enthalpies.", "The density takes Pu's mass number as 244.", "A label such as F1 counts that element's sites, in the structure's order.", "The formation energy is relative to fcc Ag, fcc Sr (ferromagnetic in r²SCAN, unlike the real metal; the moments lower that metal by about 8 meV per Sr atom), Pu's fitted energy and F₂'s fitted energy.", "Our list of phases has no other structure of this formula, so none was compared.", "The moments on plutonium are the spins alone, without the orbital moment, which opposes the spin and is usually as large or larger. The real moments on plutonium, and their order, may be quite different, or they may vanish.", "Plutonium has no stable isotope, so this crystal is radioactive.", "Its gap is called direct or indirect in the zone of the magnetic cell, which is twice as large as the crystal's primitive cell and folds its bands.", "The formation energy isn't corrected for spin–orbit coupling.", "In our tests on NpO₂ and PuO₂, the gap in r²SCAN+U was 0.9 to 1.4 eV too narrow (against the measured gaps in McCleskey et al., J. Appl. Phys. 113, 013515, 2013).", "r²SCAN+U can choose the wrong magnetic order, or give one to a crystal that really has none."], "caution": "Some of these results are doubtful; see the notes after them.", "structure": {"cell": {"a": 3.976, "b": 5.8, "c": 8.046}, "sites": [["Ag", "2q", 0, 0, 0.2327], ["Sr", "1f", 0.5, 0.5, 0], ["Pu", "1h", 0.5, 0.5, 0.5], ["F", "2m", 0, 0.2577, 0], ["F", "2n", 0, 0.2859, 0.5], ["F", "4v", 0.5, 0.2763, 0.2779]], "relaxed_in": "r²SCAN+U (U = 1 eV on Pu)", "before_relaxation": {"source": "a calculated one from the Alexandria database", "space_group": "Pmmm", "cell": {"a": 4.025, "b": 5.936, "c": 8.104}, "sites": [["Ag", "2q", 0, 0, 0.2334], ["Sr", "1f", 0.5, 0.5, 0], ["Pu", "1h", 0.5, 0.5, 0.5], ["F", "2m", 0, 0.2601, 0], ["F", "2n", 0, 0.2906, 0.5], ["F", "4v", 0.5, 0.2767, 0.2808]]}}, "values": {"formation_energy_eV_per_atom": -3.072, "energy_above_hull_meV_per_atom": 26, "band_gap_eV": 0.87, "gap_is_direct": true, "least_direct_gap_eV": 0.87, "density_g_per_cm3": 6.26, "volume_Å3_per_atom": 15.46, "magnetic_order": "antiferromagnetic", "kind_of_order_is_decided_in_this_method": false, "net_moment_μB_per_formula_unit": 0.0, "band_gap_with_spin_orbit_eV": 0.99, "dimensions_of_bonding": 3, "is_polar": false, "nearest_neighbours_Å": {"Pu–F": 2.21, "Ag–F": 2.4, "Sr–F": 2.43}, "neighbours": {"Ag": "8 F (2 at 2.40, 4 at 2.58 and 2 at 2.72 Å) [AgF₈ cube]", "Sr": "8 F (4 at 2.43 and 4 at 2.59 Å) [SrF₈ cube]", "Pu": "8 F (4 at 2.21 and 4 at 2.34 Å) [PuF₈ cube]", "F1": "2 Ag at 2.40 Å and 2 Sr at 2.43 Å", "F2": "2 Pu at 2.34 Å (116° apart) and 2 Ag at 2.72 Å", "F3": "1 Pu at 2.21 Å, 2 Ag at 2.58 Å and 1 Sr at 2.59 Å"}, "shortest_distances_of_other_pairs_Å": {"Ag–Ag": 3.74, "Sr–Sr": 3.98, "Pu–Pu": 3.98, "Ag–Sr": 3.98}, "lowest_mixture_of_other_formulas": [{"formula": "Ag2PuF6", "space_group": "P-62m", "share_of_atoms": 0.75, "formation_energy_eV_per_atom": -2.712, "structure_is_from": "our own calculations"}, {"formula": "SrF2", "space_group": "Fm-3m", "share_of_atoms": 0.25, "formation_energy_eV_per_atom": -4.254, "structure_is_from": "the Materials Project"}], "energy_above_that_mixture_meV_per_atom": 26}, "notes_on_the_results": {"notes": ["The lowest orders that were compared lie within 1 meV per magnetic atom of each other, so in this method the crystal would order only below about 10 K, if at all, unless other pairs of spins couple more strongly.", "Through its 8 F, Ag shares edges with 4 Ag, 4 Sr and 4 Pu. Through its 8 F, Sr shares edges with 8 Ag, 2 Sr and 2 Pu. Through its 8 F, Pu shares edges with 8 Ag, 2 Sr and 2 Pu.", "The magnetic order is undecided, since the lowest states are too close to rank with confidence.", "The gap depends on the order: in r²SCAN+U and on the same k-points, another state, with a net moment of 4.0 μB per formula unit, has a gap that is 0.08 eV narrower.", "An order of the f orbitals shifts atoms by up to 0.02 Å, which is averaged out in the structure that is given. Before that averaging, Pu has 8 F (4 at 2.21, 2 at 2.33 and 2 at 2.36 Å).", "Occupations of the f shells' natural orbitals, out of 1 for each spin, with U = 1 eV on Pu: Pu, majority 0.99 × 4, 0.17, 0.09, 0.07 and minority 0.13, 0.07, 0.05, 0.04 × 3, 0.02. These 5f orbitals are found without spin–orbit coupling, which would mix them, so the real states are combinations of them.", "The electrons with a U may settle in several states, and this is the lowest that a search found in this cell. The orbitals with a U have less symmetry than the starting structure, and the atoms were free to follow."]}, "run_times": {"relaxation_and_ground_state": ["The learned potential PET-OMat, first guess at the structure, which DFT may not use (12 atoms): 11 s on 4 vCPUs (AMD EPYC).", "r²SCAN+U single point, 10 runs (spin-polarised): from 44 s to 1.8 min (both of those: 12 atoms, 48 k-points) on 4 vCPUs (Intel Xeon), summing to 12 min.", "r²SCAN+U single point, 8 runs (spin-polarised): from 13 s (24 atoms, 48 k-points, light settings) to 36 s (12 atoms, 256 k-points) on 16 vCPUs, summing to 2.8 min.", "r²SCAN+U search for the lowest filling of the orbitals, 3 runs (spin-polarised, light settings): from 45 s (24 atoms, 8 k-points) to 3.6 min (12 atoms, 18 k-points) on 4 vCPUs (Intel Xeon), summing to 5.7 min.", "r²SCAN+U relaxation, 6 runs (spin-polarised): from 31 s (12 atoms, 96 k-points, 2 steps) to 2.4 min (24 atoms, 120 k-points, 2 steps) on 16 vCPUs (Intel Xeon), summing to 9.3 min.", "r²SCAN+U single point with band energies, 3 runs (24 atoms, spin-polarised): from 18 s (45 k-points, bands at 13 k-points) to 1.8 min (120 k-points, bands at 122 k-points) on 16 vCPUs, summing to 3.0 min.", "r²SCAN+U+SOC single point with band energies, 2 runs (24 atoms, 45 k-points): 4.4 min (bands at 13 k-points) and 40 min (with a search for the band edges over many further k-points) on 16 vCPUs (Intel Xeon).", "Together these used 17 vCPU-hours."]}}